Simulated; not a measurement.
{"material": "amorphous Ca₀.₈Si₀.₂O₁.₂ on monolayer WSe₂", "family": "amorphous insulators on monolayer channels", "design": {"channel": "WSe2", "host": "Ca", "guest": "Si", "share": 0.2, "nitrogen": 0}, "what": "one periodic stack of amorphous Ca₀.₈Si₀.₂O₁.₂ and monolayer WSe₂, with two interfaces", "formula": "Ca48W12H8O76Se24Si12", "method": "A stack is periodic, with one perfect trigonal prismatic sheet of 12 formula units between the two faces of a film of the insulator. The film was melted and quenched alone by the learned potential PET-MAD, with every mass set to 25 u, and four hydrogens on each face, which extra anions balance (two H₂O in an oxide). Restraints kept it within 21 Å, the anions apart, and each hydrogen on an anion near its face. That potential, with D3's dispersion, laid the sheet on the film and set the stack's height. Then r²SCAN+rVV10 relaxed its atoms for up to about eight steps at Γ, and r²SCAN at one other k-point lined up the sheet and the film's middle by the potentials at their atoms. The insulator's edges are medians over 6 cells of the glass alone, which PET-MAD quenched and r²SCAN relaxed. They are from PBE0 with 1/ε∞ of exact exchange, in one snapshot of PET-MAD's zero-point and 300 K vibrations. The sheet is cut from the 2H crystal, as r²SCAN+rVV10 relaxes that. Its edges are the free sheet's in HSE06, each moved as spin–orbit coupling moves r²SCAN's. The code is our DFT code, but for the crystal, the spin–orbit shifts and the glass's ε∞, which are VASP's.", "check_against_measurements": {"summary": "This method failed its check, against 20 barriers for holes by photoemission on MoS₂ and WS₂ of one or more layers. A change of insulator was 1.31 eV off (root mean square), where 0.5 was allowed and predicting no change gives 1.28. The values were 1.0 eV off, and the worst, one each of TiO₂ and ZnO, 2.5 eV. Three changes of channel on silica were 0.95 eV off, against 0.57. Six conduction edges by internal photoemission were from 0.4 eV too low to 1.4 eV too high. These figures are from before hydrogen was tethered to the anions in the melt. The channel's gap, which the barrier for electrons subtracts, is unchecked, as are the density, the permittivity and the bonds.", "properties": {}}, "caveats": ["The barriers rest on the dipoles of the film's faces, which the potential and the assumed amount of hydrogen set, and the standard errors leave that out. The potential feels no long-range field, and nothing keeps a film unpolarised. So a stack's barriers are for the film's middle, between faces whose own can differ by 2 eV. An insulator that is grown on a sheet may meet it quite differently, and its screening of the sheet's gap isn't included.", "A stack has a gap if r²SCAN gives it over 0.3 eV at its one k-point. The others are averaged in, and the mean is unsound if they are the majority.", "By our own rule, a cell is partly crystallised if its cations' strongest Bragg peak is over half a perfect crystal's. Glassy ones have 0.15 to 0.4 of it, and some lie between.", "The hybrid's gaps of these glasses can miss those of real films by about 2 eV either way. Silica's is 9.9 eV against a measured 8.9 (Afanas'ev and Stesmans, 2000).", "The quick quench leaves defects in some films, such as molecules of water, or silicon with under four anions."], "this_stack": {"electron_barrier_ev": 2.922, "hole_barrier_ev": 1.235, "r2scan_gap_at_one_k_point_ev": 1.255}, "mean_of_all_stacks": {"electron_barrier_ev": 2.798, "hole_barrier_ev": 1.356, "percent_with_a_gap": 100.0}, "partly_crystallised": false, "strongest_bragg_peak_of_the_cations": 0.174, "closest_pair_across_without_hydrogen": {"atoms": "Se–O", "angstrom": 3.04}, "hydrogens_on_no_anion": 0, "oxygens_with_two_or_more_hydrogens": 0, "silicons_with_under_four_anions": 0, "quench_ps": 14.7, "structure_from_learned_potential": {"lattice_angstrom": [[11.424, 0.0, 0.0], [-5.712, 9.894, 0.0], [0.0, 0.0, 27.251]], "sites_fractional": [["W", 0.1416, 0.6527, 0.0618], ["Se", 0.8084, 0.3181, 0.0003], ["Se", 0.809, 0.3163, 0.1222], ["W", 0.3076, 0.9842, 0.0624], ["Se", 0.9746, 0.6515, 0.0013], ["Se", 0.9745, 0.6502, 0.1233], ["W", 0.1401, 0.1498, 0.0617], ["Se", 0.8082, 0.8181, 0.0027], ["Se", 0.8081, 0.8186, 0.1233], ["W", 0.3097, 0.486, 0.0611], ["Se", 0.9745, 0.1503, 0.0002], ["Se", 0.9749, 0.1517, 0.1227], ["W", 0.4752, 0.8189, 0.0618], ["Se", 0.142, 0.4857, 0.0005], ["Se", 0.1418, 0.485, 0.1211], ["W", 0.4756, 0.3181, 0.0614], ["Se", 0.1404, 0.9828, 0.0016], ["Se", 0.1419, 0.9854, 0.1237], ["W", 0.6409, 0.6513, 0.0624], ["Se", 0.308, 0.3175, 0.0004], ["Se", 0.3077, 0.317, 0.1213], ["W", 0.808, 0.9858, 0.0621], ["Se", 0.4763, 0.6525, 0.0006], ["Se", 0.4748, 0.6527, 0.1227], ["W", 0.6426, 0.1508, 0.0616], ["Se", 0.3078, 0.818, 0.0011], ["Se", 0.3082, 0.8182, 0.1232], ["W", 0.8089, 0.4837, 0.062], ["Se", 0.4749, 0.1504, 0.0012], ["Se", 0.476, 0.1519, 0.1228], ["W", 0.9759, 0.8183, 0.0629], ["Se", 0.643, 0.4855, 0.0009], ["Se", 0.6419, 0.4844, 0.1224], ["W", 0.9744, 0.3169, 0.0611], ["Se", 0.642, 0.9846, 0.0006], ["Se", 0.6412, 0.985, 0.1232], ["O", 0.0356, 0.4349, 0.5133], ["O", 0.4173, 0.4727, 0.2255], ["Ca", 0.1191, 0.6789, 0.8028], ["Ca", 0.3386, 0.4674, 0.6703], ["O", 0.9819, 0.441, 0.8191], ["O", 0.562, 0.2584, 0.6272], ["O", 0.9587, 0.4103, 0.3042], ["O", 0.5327, 0.9979, 0.5492], ["Si", 0.1057, 0.1676, 0.7325], ["Ca", 0.3321, 0.9393, 0.5266], ["O", 0.843, 0.5288, 0.871], ["O", 0.5947, 0.7357, 0.5248], ["O", 0.3489, 0.1996, 0.2656], ["Si", 0.3709, 0.4065, 0.7703], ["Ca", 0.1708, 0.0099, 0.3154], ["O", 0.2936, 0.9003, 0.8116], ["O", 0.8362, 0.292, 0.6789], ["Ca", 0.1665, 0.5229, 0.3403], ["O", 0.0558, 0.6038, 0.7297], ["Si", 0.8319, 0.4145, 0.8293], ["O", 0.0492, 0.7042, 0.26], ["O", 0.9154, 0.7846, 0.8988], ["O", 0.4189, 0.9723, 0.8938], ["O", 0.0106, 0.9111, 0.3749], ["O", 0.7119, 0.9853, 0.6451], ["Ca", 0.0906, 0.9477, 0.4546], ["O", 0.8685, 0.2837, 0.4447], ["O", 0.1645, 0.7356, 0.3466], ["O", 0.8602, 0.7514, 0.4657], ["Ca", 0.598, 0.4972, 0.3477], ["O", 0.6786, 0.9469, 0.7946], ["Ca", 0.1075, 0.3743, 0.4463], ["Ca", 0.5868, 0.0627, 0.8224], ["O", 0.7074, 0.6246, 0.2832], ["O", 0.0393, 0.9846, 0.5316], ["O", 0.8373, 0.0152, 0.4995], ["O", 0.7824, 0.2559, 0.5402], ["Si", 0.6521, 0.9634, 0.3235], ["Ca", 0.4781, 0.7205, 0.3765], ["O", 0.3396, 0.0823, 0.4645], ["O", 0.6959, 0.6321, 0.8403], ["Ca", 0.3889, 0.6716, 0.4853], ["O", 0.7729, 0.7868, 0.7394], ["Ca", 0.5147, 0.5386, 0.5645], ["O", 0.5108, 0.8616, 0.4424], ["Ca", 0.6546, 0.0655, 0.4787], ["Ca", 0.918, 0.2054, 0.2748], ["Ca", 0.1992, 0.1875, 0.8521], ["O", 0.4964, 0.645, 0.6312], ["O", 0.8086, 0.562, 0.6646], ["O", 0.2553, 0.6642, 0.2687], ["Ca", 0.0713, 0.6477, 0.5194], ["Si", 0.8765, 0.3571, 0.4967], ["Ca", 0.3162, 0.2475, 0.5021], ["Si", 0.3141, 0.995, 0.8576], ["Ca", 0.7632, 0.3076, 0.3685], ["Ca", 0.8312, 0.8463, 0.3045], ["Ca", 0.4876, 0.1073, 0.3044], ["Ca", 0.0071, 0.5247, 0.6552], ["O", 0.2812, 0.7018, 0.5502], ["O", 0.9115, 0.8236, 0.6271], ["O", 0.798, 0.5245, 0.3813], ["Ca", 0.1133, 0.0311, 0.6088], ["Ca", 0.7182, 0.0675, 0.7216], ["O", 0.3987, 0.528, 0.3258], ["Ca", 0.6001, 0.7214, 0.7901], ["Ca", 0.3559, 0.4375, 0.4061], ["Si", 0.4378, 0.1695, 0.4181], ["O", 0.6615, 0.8806, 0.276], ["O", 0.5771, 0.1652, 0.418], ["Ca", 0.8559, 0.5442, 0.297], ["Ca", 0.661, 0.3307, 0.7066], ["O", 0.765, 0.4462, 0.7801], ["O", 0.1239, 0.1413, 0.6761], ["Si", 0.4413, 0.2551, 0.594], ["Ca", 0.6629, 0.1289, 0.6058], ["O", 0.3493, 0.0871, 0.3697], ["Ca", 0.9612, 0.2006, 0.6435], ["O", 0.3726, 0.3413, 0.6135], ["O", 0.3682, 0.3945, 0.8292], ["O", 0.0131, 0.0807, 0.2964], ["O", 0.4637, 0.3233, 0.423], ["O", 0.5602, 0.124, 0.7443], ["Ca", 0.5912, 0.4247, 0.2387], ["Si", 0.8474, 0.6696, 0.8544], ["Ca", 0.5686, 0.3784, 0.8309], ["O", 0.3143, 0.4418, 0.5005], ["Ca", 0.8712, 0.6571, 0.7399], ["Ca", 0.4672, 0.6717, 0.2605], ["O", 0.7139, 0.2715, 0.8492], ["Ca", 0.4994, 0.8074, 0.5845], ["O", 0.9634, 0.7445, 0.8132], ["Ca", 0.7299, 0.4136, 0.5698], ["O", 0.4932, 0.9022, 0.3365], ["O", 0.2112, 0.3309, 0.7469], ["Ca", 0.0147, 0.3848, 0.7442], ["O", 0.7166, 0.1243, 0.3139], ["O", 0.4312, 0.5556, 0.7479], ["Ca", 0.7067, 0.8233, 0.4453], ["Ca", 0.2487, 0.326, 0.2865], ["O", 0.2712, 0.5844, 0.4142], ["O", 0.4505, 0.3301, 0.7495], ["Ca", 0.355, 0.0956, 0.755], ["O", 0.7387, 0.9339, 0.3663], ["Ca", 0.1856, 0.4404, 0.5659], ["O", 0.7361, 0.6118, 0.5797], ["O", 0.9551, 0.1509, 0.7374], ["O", 0.143, 0.3136, 0.3674], ["O", 0.1647, 0.8012, 0.4609], ["O", 0.8393, 0.4775, 0.4948], ["Ca", 0.7039, 0.7878, 0.6644], ["Ca", 0.8887, 0.9629, 0.7954], ["Ca", 0.9877, 0.7081, 0.4017], ["O", 0.0403, 0.1947, 0.564], ["O", 0.1034, 0.3475, 0.2297], ["O", 0.3908, 0.1511, 0.8399], ["Ca", 0.0465, 0.5184, 0.2271], ["O", 0.6275, 0.3358, 0.3067], ["O", 0.1272, 0.4196, 0.6465], ["Si", 0.8633, 0.6655, 0.618], ["Si", 0.9952, 0.0975, 0.5155], ["O", 0.2882, 0.9239, 0.2767], ["Ca", 0.9823, 0.0962, 0.3786], ["Ca", 0.6964, 0.5287, 0.4535], ["Si", 0.1966, 0.7646, 0.2867], ["O", 0.8044, 0.4342, 0.22], ["O", 0.5751, 0.6158, 0.4136], ["O", 0.1353, 0.0815, 0.7727], ["Ca", 0.8168, 0.8116, 0.539], ["O", 0.5197, 0.3392, 0.5428], ["O", 0.9766, 0.6395, 0.5925], ["O", 0.1803, 0.9804, 0.8859], ["O", 0.3215, 0.1042, 0.5777], ["O", 0.9847, 0.1182, 0.8579], ["Ca", 0.3375, 0.8759, 0.4024], ["O", 0.0884, 0.1649, 0.4657], ["H", 0.1234, 0.3184, 0.1994], ["H", 0.7694, 0.3499, 0.2378], ["H", 0.3139, 0.1492, 0.2356], ["H", 0.3759, 0.4467, 0.1937], ["H", 0.8607, 0.784, 0.9259], ["H", 0.0903, 0.9001, 0.8901], ["H", 0.4446, 0.0222, 0.9242], ["H", 0.9371, 0.1628, 0.869]]}, "structure_after_r2scan": {"lattice_angstrom": [[11.424, 0.0, 0.0], [-5.712, 9.894, 0.0], [0.0, 0.0, 27.251]], "sites_fractional": [["W", 0.0934, 0.6342, 0.0575], ["Se", 0.7609, 0.2995, 0.9955], ["Se", 0.7599, 0.298, 0.119], ["W", 0.2599, 0.966, 0.0581], ["Se", 0.9271, 0.6329, 0.9964], ["Se", 0.9269, 0.6319, 0.1197], ["W", 0.093, 0.1325, 0.0581], ["Se", 0.7604, 0.7998, 0.9975], ["Se", 0.7601, 0.7992, 0.1197], ["W", 0.2617, 0.4672, 0.0574], ["Se", 0.9269, 0.1319, 0.9964], ["Se", 0.9268, 0.1332, 0.1195], ["W", 0.4265, 0.7995, 0.0575], ["Se", 0.0935, 0.4664, 0.9964], ["Se", 0.0936, 0.4667, 0.1176], ["W", 0.4278, 0.2997, 0.0577], ["Se", 0.0924, 0.9656, 0.9974], ["Se", 0.0937, 0.9659, 0.1198], ["W", 0.5935, 0.633, 0.0581], ["Se", 0.2601, 0.2989, 0.9964], ["Se", 0.261, 0.2996, 0.1185], ["W", 0.761, 0.9666, 0.0584], ["Se", 0.4277, 0.6333, 0.9961], ["Se", 0.4271, 0.6344, 0.119], ["W", 0.5947, 0.1332, 0.0573], ["Se", 0.2595, 0.7999, 0.9962], ["Se", 0.2605, 0.7998, 0.1193], ["W", 0.7621, 0.4654, 0.0577], ["Se", 0.4265, 0.1329, 0.9966], ["Se", 0.428, 0.1331, 0.119], ["W", 0.927, 0.7985, 0.0584], ["Se", 0.5951, 0.4668, 0.9965], ["Se", 0.5956, 0.466, 0.1187], ["W", 0.9256, 0.2981, 0.0574], ["Se", 0.5952, 0.9659, 0.9966], ["Se", 0.5931, 0.9663, 0.1191], ["O", 0.0471, 0.4387, 0.5143], ["O", 0.429, 0.4795, 0.2223], ["Ca", 0.1195, 0.6798, 0.8061], ["Ca", 0.3527, 0.4767, 0.6728], ["O", 0.9888, 0.4397, 0.8196], ["O", 0.5754, 0.2631, 0.629], ["O", 0.9725, 0.4174, 0.3037], ["O", 0.5436, 0.002, 0.5504], ["Si", 0.1189, 0.1727, 0.734], ["Ca", 0.3436, 0.9461, 0.5279], ["O", 0.8732, 0.5492, 0.8709], ["O", 0.6065, 0.7393, 0.5259], ["O", 0.3637, 0.2074, 0.2658], ["Si", 0.3806, 0.4081, 0.7729], ["Ca", 0.1845, 0.0139, 0.3163], ["O", 0.2966, 0.8979, 0.8116], ["O", 0.8502, 0.2988, 0.6827], ["Ca", 0.1799, 0.5291, 0.3413], ["O", 0.0642, 0.6104, 0.7322], ["Si", 0.8434, 0.4238, 0.831], ["O", 0.0615, 0.709, 0.26], ["O", 0.9199, 0.787, 0.9042], ["O", 0.4322, 0.9661, 0.8924], ["O", 0.0238, 0.9158, 0.3749], ["O", 0.7326, 0.9973, 0.6472], ["Ca", 0.1016, 0.9521, 0.4554], ["O", 0.8817, 0.2884, 0.445], ["O", 0.1791, 0.7432, 0.3464], ["O", 0.8725, 0.7571, 0.4658], ["Ca", 0.6105, 0.5025, 0.348], ["O", 0.6966, 0.9564, 0.7976], ["Ca", 0.1208, 0.3787, 0.4476], ["Ca", 0.6071, 0.0748, 0.8256], ["O", 0.7167, 0.6296, 0.2826], ["O", 0.0514, 0.9886, 0.5326], ["O", 0.8491, 0.0195, 0.5007], ["O", 0.7932, 0.2599, 0.5404], ["Si", 0.6653, 0.9685, 0.324], ["Ca", 0.4894, 0.7245, 0.3767], ["O", 0.3523, 0.0882, 0.4655], ["O", 0.7048, 0.6373, 0.8441], ["Ca", 0.4017, 0.6755, 0.4857], ["O", 0.7804, 0.7902, 0.7405], ["Ca", 0.526, 0.5437, 0.5664], ["O", 0.524, 0.8661, 0.4428], ["Ca", 0.6666, 0.0708, 0.4798], ["Ca", 0.9305, 0.211, 0.2764], ["Ca", 0.2096, 0.1816, 0.854], ["O", 0.5087, 0.6532, 0.6329], ["O", 0.8199, 0.5659, 0.666], ["O", 0.2682, 0.6694, 0.2684], ["Ca", 0.0833, 0.652, 0.5202], ["Si", 0.8884, 0.3614, 0.4972], ["Ca", 0.3288, 0.253, 0.5034], ["Si", 0.3254, 0.9919, 0.8584], ["Ca", 0.7759, 0.3129, 0.3699], ["Ca", 0.8451, 0.8529, 0.3038], ["Ca", 0.5013, 0.1122, 0.305], ["Ca", 0.0183, 0.5305, 0.6572], ["O", 0.2928, 0.7044, 0.5507], ["O", 0.9252, 0.8276, 0.6288], ["O", 0.8102, 0.5304, 0.381], ["Ca", 0.1244, 0.0365, 0.6099], ["Ca", 0.7336, 0.0754, 0.7242], ["O", 0.4101, 0.5312, 0.3258], ["Ca", 0.6118, 0.7293, 0.7924], ["Ca", 0.3678, 0.4419, 0.4064], ["Si", 0.4505, 0.1747, 0.419], ["O", 0.6759, 0.8877, 0.2759], ["O", 0.5901, 0.1709, 0.4191], ["Ca", 0.8656, 0.5482, 0.2966], ["Ca", 0.6748, 0.3371, 0.7083], ["O", 0.7756, 0.4563, 0.7826], ["O", 0.1334, 0.1431, 0.6777], ["Si", 0.4538, 0.261, 0.5964], ["Ca", 0.6752, 0.1334, 0.6066], ["O", 0.3631, 0.0913, 0.3704], ["Ca", 0.9727, 0.2043, 0.6453], ["O", 0.3867, 0.3478, 0.6169], ["O", 0.3728, 0.3909, 0.8318], ["O", 0.0292, 0.0883, 0.2964], ["O", 0.4761, 0.3286, 0.4234], ["O", 0.5758, 0.1321, 0.7482], ["Ca", 0.5994, 0.4292, 0.2393], ["Si", 0.8588, 0.6811, 0.8564], ["Ca", 0.5767, 0.3812, 0.8324], ["O", 0.3253, 0.4463, 0.502], ["Ca", 0.8818, 0.6646, 0.7404], ["Ca", 0.4811, 0.6762, 0.2613], ["O", 0.722, 0.2865, 0.8538], ["Ca", 0.5084, 0.8104, 0.5847], ["O", 0.9704, 0.7621, 0.814], ["Ca", 0.7416, 0.4187, 0.5699], ["O", 0.5061, 0.9066, 0.3368], ["O", 0.224, 0.336, 0.7476], ["Ca", 0.0298, 0.3913, 0.7443], ["O", 0.7306, 0.1301, 0.3154], ["O", 0.4434, 0.559, 0.752], ["Ca", 0.7182, 0.8286, 0.4458], ["Ca", 0.2571, 0.3281, 0.2869], ["O", 0.2836, 0.589, 0.4147], ["O", 0.4605, 0.3317, 0.7525], ["Ca", 0.3675, 0.0974, 0.7562], ["O", 0.7524, 0.938, 0.3662], ["Ca", 0.1965, 0.4452, 0.5676], ["O", 0.7472, 0.6169, 0.5811], ["O", 0.969, 0.1563, 0.7406], ["O", 0.1544, 0.3189, 0.3676], ["O", 0.1765, 0.806, 0.4615], ["O", 0.8512, 0.4818, 0.4949], ["Ca", 0.7177, 0.7957, 0.6648], ["Ca", 0.9036, 0.9627, 0.795], ["Ca", 0.0002, 0.7132, 0.4019], ["O", 0.0528, 0.1989, 0.5654], ["O", 0.1115, 0.349, 0.2279], ["O", 0.4023, 0.1488, 0.8419], ["Ca", 0.0581, 0.522, 0.2292], ["O", 0.6418, 0.3426, 0.306], ["O", 0.1388, 0.4255, 0.6494], ["Si", 0.8745, 0.669, 0.6192], ["Si", 0.0072, 0.1018, 0.5166], ["O", 0.3018, 0.93, 0.2755], ["Ca", 0.9945, 0.1008, 0.3791], ["Ca", 0.7091, 0.5352, 0.4536], ["Si", 0.21, 0.7706, 0.2864], ["O", 0.8154, 0.442, 0.2174], ["O", 0.5864, 0.6208, 0.4138], ["O", 0.1496, 0.0874, 0.7744], ["Ca", 0.8289, 0.8154, 0.5395], ["O", 0.5304, 0.3445, 0.5449], ["O", 0.9863, 0.6406, 0.5934], ["O", 0.1958, 0.9765, 0.8902], ["O", 0.3339, 0.1098, 0.5801], ["O", 0.9904, 0.0851, 0.8672], ["Ca", 0.3501, 0.8809, 0.4035], ["O", 0.1001, 0.1692, 0.4667], ["H", 0.1338, 0.317, 0.1987], ["H", 0.7785, 0.3551, 0.2336], ["H", 0.3267, 0.1506, 0.2372], ["H", 0.3751, 0.4479, 0.1931], ["H", 0.8804, 0.8427, 0.9115], ["H", 0.1029, 0.8996, 0.8913], ["H", 0.4607, 0.0176, 0.9225], ["H", 0.9433, 0.1315, 0.8764]]}, "definitions": "The barrier for holes is the channel's valence edge less the insulator's, and that for electrons is the insulator's conduction edge less the channel's. By our own rule, the glass's valence edge passes over one filled level for every 20 anions, which in oxides usually puts it 0.2 to 0.7 eV under the highest, and with nitrogen can put it further. Its conduction edge passes over up to as many empty levels that are spread over fewer than ten atoms.", "run_times": ["r²SCAN and HSE06 on the channel in our DFT code, 2 runs (3 to 12 atoms): 24 to 45 s each on 16 vCPUs (AMD EPYC, Intel Xeon).", "melt, quench and vibrations of the glass with PET-MAD, 6 runs (110 atoms): 2,308 to 2,383 s each on 4 vCPUs (AMD EPYC).", "r²SCAN relaxation of the glass in our DFT code, 6 runs (110 atoms): 135 to 1,179 s each on 16 vCPUs (AMD EPYC, Intel Xeon).", "levels of the glass in our DFT code, once with HSE06 and twice with dielectric-dependent PBE0, 6 runs (110 atoms): 240 to 661 s each on 16 vCPUs (AMD EPYC).", "melt and quench of the film with PET-MAD, 16 runs (144 atoms): 2,120 to 3,485 s each on 4 vCPUs (AMD EPYC).", "relaxation of the sheet on the film with PET-MAD and D3, 16 runs (180 atoms): 430 to 1,348 s each on 4 vCPUs (AMD EPYC).", "r²SCAN+rVV10 relaxation of the stack in our DFT code, 16 runs (180 atoms): 93 to 253 s each on 16 vCPUs (AMD EPYC, Intel Xeon)."]}